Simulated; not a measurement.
{"material": "amorphous SiO₂/largely crystalline HfO₂ with an oxide layer of 50% Al and 50% Dy", "family": "dipole layers between amorphous silica and largely crystalline hafnia", "design": {"dopant": "Al", "codopant": "Dy", "share": 50}, "added_cations_1e14_per_cm2": {"Al": 3.63, "Dy": 3.63}, "method": "Learned potentials made this structure. NEP89 quenched the two films, and PET-MAD relaxed them, and then, with every mass set to 25 u, melted the middle of the stack at 5000 K, held it at 3200 K for 4.5 ps, cooled it to 1400 K in 9 ps and then to 100 K, and relaxed it. r²SCAN in our DFT code at 500 eV (PAW, Γ point, dipole correction) then relaxed it for up to 12 steps, towards 0.12 eV/Å. Atoms tagged 0 stayed where the potentials put them, and those tagged 2 moved as one body. The undoped stacks' and crystalline oxides' values were calculated beforehand in our DFT code, with the same PAW files. A threshold shift is the vacuum step of a blank, which is the same stack with a layer of HfO₂, less this stack's. The learned potential is poor for open 4f shells, so it melted Y in place of Dy, and only the DFT relaxation tells the two apart. There Dy is trivalent, with its 4f electrons held in the core, so their levels are left out of the gap.", "check_against_measurements": "This method missed its check: for six elements, differences between mean shifts were 0.32 V off, where 0.25 was allowed and predicting no change gives 0.44. That supports a large change's direction, and not its size. The other quantities are unchecked. Measured with Al alone, in other stacks: +40 mV for each 10¹⁴/cm² (Suarez-Segovia et al., IEEE Electron Device Letters), and +0.12 V for 0.56 nm of its oxide (Zheng et al., IEEE Transactions on Electron Devices, 2022). Measured with Dy alone, in other stacks: about −0.25 V from a 1 nm cap, of which an unknown share reached the interface (Van Elshocht et al., Journal of Vacuum Science and Technology B 27, 209, 2009).", "limits": "There is no silicon channel, gate metal or fixed charge, and the layer was put at the interface by hand. The potentials have no explicit long-range electrostatics. PET-MAD's energies favour large dipoles more than r²SCAN's do, so it probably exaggerates differences between layers. The slab's free faces can set its gap. The melt's height is fixed by an assumed volume for each oxide, which the added thickness mostly repeats.", "note": "This is one small glass. Its step scatters from glass to glass by 0.6 to 1.2 V, depending on the layer, so only the mean of many is a prediction. A state's shares are as our DFT code divides it among the atoms, and another division would give other shares.", "caution": "Some of these results are doubtful; see the notes after them.", "zero_of_the_shifts": "The blank only adds HfO₂ to HfO₂, which should shift nothing, yet its vacuum step lies 0.26 ± 0.05 V from that of the stack with no layer, for an unknown cause. So the zero of these shifts is unsure by about that much, and those from the blank were mostly more negative than the measured ones. This layer's mean shift is negative from the blank and positive from the stack with no layer, so the calculation doesn't show which way it moves a threshold.", "threshold_shift_of_all_cells_V": {"mean": -0.203, "standard_error": 0.077, "cells": 127, "mean_from_the_stack_with_no_layer": 0.067}, "r2SCAN": {"vacuum_step_hafnia_less_silica_eV": -1.338, "slab_gap_eV": 4.355, "highest_filled_state_shares": {"O": 0.95, "Si": 0.01, "Hf": 0.03, "Al": 0.01, "Dy": 0.01}, "lowest_empty_state_shares": {"O": 0.4, "Si": 0.0, "Hf": 0.6, "Al": 0.0, "Dy": 0.0}, "threshold_shift_V": -0.079, "largest_force_left_eV_per_angstrom": 0.102, "dopants": {"Al": {"effective_coordination_number": 4.41, "oxygen_bond_angstrom": 1.826, "share_of_its_oxygens_on_Si": 0.38, "share_of_its_oxygens_on_Hf": 0.5}, "Dy": {"effective_coordination_number": 5.53, "oxygen_bond_angstrom": 2.297, "share_of_its_oxygens_on_Si": 0.5, "share_of_its_oxygens_on_Hf": 0.5}}, "Si_O_Si_bridges": 43, "oxygens_on_one_Si": 11, "O_O_bonds": 0}, "structure_from_the_learned_potentials": {"cell_angstrom": [10.5, 10.5, 29.0], "elements": "O O O O O O Si O O O O O Si Si O O Si O O Si O O Si Si O O O Si O Si Si O O O O O Si O O O Si O O Si Si Si O Si Si Si Si Si O O Si Si O O O O O Si O O Si O O O O O O O Hf O Hf Hf O Hf Hf Hf O Hf O O O O O O O Hf Hf O Hf Hf O O O O Hf O O O Hf O O O O Hf O O O O O Hf O O O Hf Hf Hf O Hf O O O Hf Hf O O O O O O O O O O Hf Hf O O O Hf O O Al Dy O O Dy O Al O Dy O O O Al Dy O O O Al O", "tags": "11011101000011110100001111110101011001101010001011111001111110011000000121112121222212212121211121221121211211122111211112222122112212222121112211111111111111111111", "positions_angstrom": [[0.591, 8.517, 15.501], [1.328, 1.035, 12.462], [5.738, 10.232, 6.374], [7.256, 9.735, 14.16], [3.022, 4.997, 13.747], [4.957, 2.222, 9.904], [6.43, 6.566, 7.602], [1.491, 5.324, 11.59], [1.25, 0.537, 7.487], [0.655, 1.933, 5.367], [3.642, 8.702, 6.812], [6.142, 5.999, 9.124], [7.99, 3.423, 12.756], [5.279, 7.141, 10.033], [10.047, 1.374, 9.192], [7.927, 9.034, 11.789], [0.728, 7.141, 8.003], [2.294, 2.005, 9.434], [9.621, 7.134, 5.456], [8.644, 1.46, 8.341], [10.139, 5.967, 7.761], [3.02, 0.403, 5.694], [3.94, 8.117, 12.52], [0.209, 1.964, 13.157], [8.57, 4.977, 12.804], [9.278, 2.406, 12.481], [10.237, 7.087, 11.908], [1.575, 4.874, 13.145], [0.461, 9.756, 5.261], [8.501, 9.098, 13.295], [0.999, 1.764, 8.524], [4.799, 6.923, 11.557], [2.16, 6.698, 7.351], [0.978, 7.233, 9.614], [6.575, 0.587, 11.064], [4.944, 6.432, 6.888], [1.363, 0.512, 5.871], [7.585, 2.33, 9.228], [8.611, 7.484, 13.85], [7.773, 0.113, 8.115], [3.705, 1.202, 9.628], [8.379, 9.39, 5.945], [6.91, 3.158, 11.568], [7.14, 9.61, 7.002], [4.124, 10.233, 6.751], [3.674, 7.267, 7.523], [5.196, 9.275, 12.354], [10.28, 2.947, 6.351], [1.217, 6.905, 11.176], [9.508, 6.298, 13.134], [2.906, 0.498, 12.532], [6.505, 2.081, 10.409], [6.721, 4.217, 17.848], [0.056, 8.493, 7.408], [9.87, 8.713, 5.955], [6.436, 9.482, 11.309], [9.848, 9.878, 13.6], [3.911, 1.444, 13.357], [4.16, 7.541, 14.06], [0.777, 7.096, 17.868], [0.293, 5.654, 14.012], [9.252, 5.818, 6.404], [8.962, 2.128, 6.889], [6.104, 8.562, 10.04], [10.427, 8.064, 16.868], [9.746, 4.379, 5.76], [3.961, 7.389, 9.118], [6.796, 8.162, 7.665], [7.65, 5.815, 6.81], [4.055, 0.388, 8.245], [0.745, 3.134, 7.667], [3.399, 0.312, 10.96], [5.25, 6.632, 22.208], [5.267, 4.131, 19.981], [5.241, 0.174, 18.119], [8.49, 5.426, 17.856], [5.249, 2.748, 23.682], [7.065, 8.174, 19.612], [3.499, 4.044, 23.312], [1.718, 0.343, 18.193], [1.75, 2.749, 23.684], [7.0, 9.295, 23.309], [10.5, 0.265, 21.923], [6.999, 2.794, 21.727], [1.703, 9.47, 19.772], [5.252, 8.0, 23.68], [5.249, 10.44, 23.734], [1.547, 0.184, 16.158], [3.497, 2.793, 21.727], [2.033, 5.399, 17.633], [3.499, 9.295, 23.309], [8.739, 1.655, 20.04], [6.997, 4.044, 23.312], [0.013, 3.081, 19.51], [5.197, 9.326, 19.633], [8.703, 4.11, 19.46], [3.499, 0.266, 21.92], [7.033, 9.482, 17.991], [8.747, 6.63, 22.21], [0.003, 8.045, 21.723], [3.341, 9.497, 17.857], [7.174, 3.048, 14.141], [10.5, 9.292, 23.311], [1.794, 1.66, 19.98], [3.5, 5.517, 21.923], [6.824, 6.827, 17.999], [5.167, 1.574, 19.939], [1.749, 6.63, 22.207], [2.063, 3.725, 16.252], [6.99, 1.462, 18.087], [3.865, 4.192, 17.871], [8.75, 7.999, 23.681], [8.749, 10.441, 23.739], [6.966, 2.892, 19.551], [10.48, 9.362, 17.959], [3.548, 6.658, 18.402], [0.0, 2.792, 21.73], [8.726, 0.291, 18.319], [0.084, 8.117, 19.699], [3.516, 2.954, 19.632], [10.447, 1.639, 18.055], [5.25, 1.381, 22.209], [3.5, 8.044, 21.725], [1.749, 5.19, 23.735], [5.249, 5.19, 23.736], [5.265, 5.577, 18.557], [1.749, 1.38, 22.211], [8.751, 2.75, 23.684], [8.775, 9.408, 19.812], [1.799, 4.144, 19.412], [8.746, 5.19, 23.738], [6.998, 5.516, 21.922], [1.713, 6.949, 20.192], [7.003, 8.045, 21.724], [1.749, 7.999, 23.678], [7.002, 0.268, 21.921], [1.75, 10.44, 23.737], [3.382, 8.24, 19.625], [10.498, 4.044, 23.313], [2.954, 9.548, 13.322], [5.384, 6.864, 20.143], [8.814, 6.851, 19.869], [8.751, 1.382, 22.213], [10.497, 5.517, 21.924], [3.463, 1.649, 17.859], [6.555, 3.993, 15.71], [5.732, 1.025, 14.367], [2.746, 6.527, 16.03], [8.996, 7.323, 16.804], [7.233, 8.616, 16.017], [2.448, 7.745, 11.789], [3.644, 2.965, 16.583], [5.214, 2.675, 15.845], [2.91, 8.873, 15.573], [8.342, 4.51, 16.024], [5.454, 5.392, 15.577], [0.989, 3.386, 13.422], [10.417, 10.36, 15.251], [10.425, 3.654, 15.647], [5.253, 10.114, 16.084], [10.351, 1.632, 14.725], [8.908, 10.224, 16.285], [3.956, 5.966, 14.848], [10.463, 4.604, 17.665]]}, "structure_after_r2SCAN": {"cell_angstrom": [10.5, 10.5, 29.0], "elements": "O O O O O O Si O O O O O Si Si O O Si O O Si O O Si Si O O O Si O Si Si O O O O O Si O O O Si O O Si Si Si O Si Si Si Si Si O O Si Si O O O O O Si O O Si O O O O O O O Hf O Hf Hf O Hf Hf Hf O Hf O O O O O O O Hf Hf O Hf Hf O O O O Hf O O O Hf O O O O Hf O O O O O Hf O O O Hf Hf Hf O Hf O O O Hf Hf O O O O O O O O O O Hf Hf O O O Hf O O Al Dy O O Dy O Al O Dy O O O Al Dy O O O Al O", "tags": "11011101000011110100001111110101011001101010001011111001111110011000000121112121222212212121211121221121211211122111211112222122112212222121112211111111111111111111", "positions_angstrom": [[0.751, 8.331, 15.241], [1.408, 0.89, 12.3], [5.738, 10.232, 6.374], [7.444, 9.67, 13.959], [3.154, 4.856, 13.525], [4.968, 2.19, 9.923], [6.43, 6.566, 7.602], [1.545, 5.233, 11.439], [1.25, 0.537, 7.487], [0.655, 1.933, 5.367], [3.642, 8.702, 6.812], [6.142, 5.999, 9.124], [8.096, 3.317, 12.669], [5.297, 7.153, 9.997], [10.046, 1.377, 9.19], [8.015, 8.926, 11.602], [0.728, 7.141, 8.003], [2.295, 1.974, 9.45], [9.621, 7.134, 5.456], [8.644, 1.46, 8.341], [10.139, 5.967, 7.761], [3.02, 0.403, 5.694], [4.032, 8.056, 12.472], [0.295, 1.833, 12.972], [8.672, 4.867, 12.736], [9.365, 2.302, 12.312], [10.317, 6.994, 11.859], [1.682, 4.745, 12.979], [0.461, 9.756, 5.261], [8.646, 8.986, 13.088], [0.999, 1.764, 8.524], [4.893, 6.892, 11.521], [2.16, 6.698, 7.351], [1.006, 7.262, 9.594], [6.643, 0.577, 11.098], [4.944, 6.432, 6.888], [1.363, 0.512, 5.871], [7.575, 2.328, 9.205], [8.689, 7.387, 13.735], [7.773, 0.113, 8.115], [3.717, 1.178, 9.619], [8.379, 9.39, 5.945], [6.953, 3.145, 11.529], [7.14, 9.61, 7.002], [4.124, 10.233, 6.751], [3.674, 7.267, 7.523], [5.318, 9.23, 12.356], [10.28, 2.947, 6.351], [1.291, 6.838, 11.12], [9.613, 6.176, 13.071], [2.981, 0.386, 12.446], [6.52, 2.06, 10.401], [6.888, 3.969, 17.557], [0.056, 8.493, 7.408], [9.87, 8.713, 5.955], [6.508, 9.453, 11.258], [10.025, 9.718, 13.35], [3.954, 1.353, 13.267], [4.31, 7.41, 13.972], [0.958, 6.918, 17.591], [0.419, 5.507, 13.899], [9.252, 5.818, 6.404], [8.962, 2.128, 6.889], [6.059, 8.606, 9.978], [10.584, 7.885, 16.607], [9.746, 4.379, 5.76], [3.961, 7.389, 9.118], [6.796, 8.162, 7.665], [7.65, 5.815, 6.81], [4.055, 0.388, 8.245], [0.745, 3.134, 7.667], [3.479, 0.195, 10.884], [5.438, 6.361, 21.926], [5.447, 3.88, 19.697], [5.42, -0.054, 17.878], [8.67, 5.239, 17.632], [5.438, 2.477, 23.4], [7.235, 7.929, 19.337], [3.688, 3.773, 23.03], [1.875, 0.129, 17.964], [1.938, 2.478, 23.402], [7.189, 9.024, 23.027], [10.688, -0.006, 21.641], [7.188, 2.523, 21.445], [1.872, 9.224, 19.533], [5.44, 7.729, 23.397], [5.438, 10.17, 23.452], [1.706, 0.001, 15.925], [3.686, 2.522, 21.445], [2.183, 5.196, 17.413], [3.688, 9.024, 23.027], [8.918, 1.404, 19.768], [7.186, 3.773, 23.029], [0.175, 2.862, 19.255], [5.374, 9.071, 19.368], [8.845, 3.864, 19.2], [3.688, -0.005, 21.638], [7.208, 9.266, 17.748], [8.936, 6.36, 21.927], [0.192, 7.774, 21.441], [3.502, 9.284, 17.626], [7.334, 2.856, 14.043], [10.688, 9.021, 23.028], [1.966, 1.408, 19.718], [3.689, 5.246, 21.64], [6.991, 6.6, 17.729], [5.345, 1.316, 19.657], [1.938, 6.359, 21.925], [2.198, 3.531, 16.026], [7.174, 1.24, 17.803], [4.009, 3.969, 17.625], [8.938, 7.728, 23.398], [8.938, 10.17, 23.456], [7.137, 2.649, 19.274], [10.665, 9.167, 17.718], [3.738, 6.446, 18.137], [0.189, 2.521, 21.447], [8.899, 0.055, 18.07], [0.264, 7.876, 19.426], [3.686, 2.721, 19.363], [10.612, 1.441, 17.792], [5.439, 1.11, 21.927], [3.689, 7.773, 21.443], [1.938, 4.919, 23.452], [5.438, 4.919, 23.454], [5.433, 5.343, 18.262], [1.938, 1.11, 21.929], [8.939, 2.479, 23.402], [8.956, 9.154, 19.552], [1.974, 3.891, 19.186], [8.934, 4.919, 23.456], [7.187, 5.246, 21.64], [1.89, 6.679, 19.9], [7.192, 7.774, 21.442], [1.938, 7.728, 23.396], [7.19, -0.002, 21.639], [1.939, 10.169, 23.455], [3.554, 8.006, 19.362], [10.687, 3.773, 23.031], [3.062, 9.432, 13.229], [5.58, 6.6, 19.866], [8.997, 6.592, 19.586], [8.94, 1.111, 21.93], [10.686, 5.246, 21.642], [3.61, 1.43, 17.604], [6.697, 3.796, 15.575], [5.841, 0.844, 14.149], [2.855, 6.311, 15.815], [9.158, 7.144, 16.58], [7.401, 8.439, 15.753], [2.534, 7.63, 11.756], [3.768, 2.747, 16.337], [5.346, 2.471, 15.635], [3.046, 8.672, 15.432], [8.519, 4.378, 15.798], [5.563, 5.191, 15.44], [1.087, 3.253, 13.229], [10.597, 10.18, 15.008], [10.564, 3.476, 15.446], [5.423, 9.909, 15.853], [10.463, 1.465, 14.531], [9.098, 9.979, 16.045], [4.092, 5.782, 14.662], [10.631, 4.421, 17.474]]}, "notes_on_the_results": {"known_limit": "Where our DFT code holds a lanthanide's 4f shell in the core, it uses pslibrary's PAW files with an added f projector. That projector was set by agreement with VASP, so a repeat in VASP isn't wholly independent. "}, "run_times": ["melt and quench of 2 cells with the learned potential PET-MAD, 64 runs (164 atoms): 2,225 to 6,183 s each on 4 vCPUs (AMD EPYC, Intel Xeon).", "r²SCAN relaxation in our DFT code, 128 runs (164 atoms): 113 to 864 s each on 16 vCPUs (AMD EPYC, Intel Xeon).", "HSE06 single point in our DFT code, 4 runs (164 atoms): 510 to 821 s each on 16 vCPUs (AMD EPYC, Intel Xeon)."]}